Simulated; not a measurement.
{"formula": "Rb4LiCe3Se8", "space_group": "R-3m", "property": "Bader charges", "method": {"name": "r²SCAN+rVV10, with Bader's analysis of the density", "program": "our DFT code", "known_error": "In our tests on over 100 crystals, our DFT code's and VASP's mean charges of an element differed by 0.01 e in the median, and by about 0.3 e at most, in perchlorates, where our DFT code's match a calculation with all the electrons."}, "notes": ["A Bader charge is not an oxidation state: in a salt it's usually smaller, and in an alloy it also counts how the atoms share the space.", "Our own script averages the atoms' charges, and gives any maximum of the density on a bond between two like atoms of a non-metal or metalloid to those atoms.", "Electrons between the atoms, as in an electride, count as an atom's unless the density has a maximum there.", "The remaining notes are on the crystal's structure and ground state.", "r²SCAN leaves the 4f electron of trivalent Ce at the Fermi level, which can make an insulator a metal. A partly filled 4f shell has several states in r²SCAN, and a calculation can end in one that is up to 0.1 eV per atom above the lowest.", "r²SCAN+rVV10 can give a metal moments that are too large, or that the real one lacks, and can choose the wrong order."], "caution": "The crystal's structure or ground state is in some doubt; see the notes after the results.", "structure": {"cell": {"a": 8.573, "c": 23.482}, "sites": [["Rb", "3a", 0, 0, 0], ["Rb", "9e", 0.5, 0, 0], ["Li", "3b", 0, 0, 0.5], ["Ce", "9d", 0.5, 0, 0.5], ["Se", "6c", 0, 0, 0.2341], ["Se", "18h", 0.1628, 0.8372, 0.1018]], "relaxed_in": "r²SCAN+rVV10", "starting_structure": "a calculated one from the Alexandria database"}, "values": {"mean_charges_e": {"Rb": 0.79, "Li": 0.92, "Ce": 1.87, "Se": -1.21}, "mean_basin_volumes_Å3": {"Rb": 28.7, "Li": 4.5, "Ce": 20.2, "Se": 39.8}}, "ground_state": {"method": "r²SCAN+rVV10", "program": "our DFT code", "energy_above_hull_meV_per_atom": 38, "magnetic_order": "ferromagnetic", "kind_of_order_is_decided_in_this_method": false}, "notes_on_the_results": {"notes": ["The remaining notes are on the crystal's structure and ground state.", "The magnetic order is undecided, since the lowest states are too close to rank with confidence.", "The ground state's Fermi level lies less than 0.1 eV above a gap of about 0.6 eV, with 1 electron between them for every 16 atoms, and less than 0.1 eV below a gap of about 0.4 eV, with 2 holes between them for every 16 atoms."]}, "run_times": {"this_property": ["Our DFT code, r²SCAN+rVV10 single point with Bader charges (16 atoms, 8×8×8 k-mesh, spin-polarised): 6.5 min on 32 vCPUs (Intel Xeon)."]}}